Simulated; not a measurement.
{"formula": "CoNiPd2", "space_group": "P-1", "property": "magnetic ground state among collinear orders", "method": {"name": "r²SCAN", "program": "dft", "known_error": "On metals of V to Ni other than oxides and halides in our tests, it told rightly whether a magnet has a net moment or is an antiferromagnet in 82 of 96, made strong magnets' net moments 14% too large on average, and gave moments to 13 of 22 that have no magnetic order. Its competing phases and elements may have used any of our builds. Put on one zero, their energies agreed within 0.13 meV per atom in nine of ten, but about one magnetic run in fifty ended in another state."}, "notes": ["The moments are spins alone, and a site's is that within a sphere whose radius is about 0.4 of its atom's shortest bond.", "A label such as Pd1 counts that element's sites, in the structure's order.", "Moments that are too large can reverse the polarisation's sign, as they do in iron.", "r²SCAN puts the magnetic metals Cr, Fe and Co too low in energy beside many of their compounds, so one that has been made can seem unstable, most of all where that element is among its competing phases.", "In our tests r²SCAN made most magnetic metals' net moments too large, a few by over half. A weak moment can be several times too large, and even a large one may not be real."], "caution": "Some of these results are doubtful; see the notes after them.", "values": {"magnetic_order": "ferromagnetic", "kind_of_order_is_decided_in_this_method": true, "net_moment_μB_per_formula_unit": 3.49, "magnetisation_T": 0.78, "site_moments_μB": {"Co": 2.22, "Ni": 0.92, "Pd1": 0.27, "Pd2": 0.27}, "spin_polarisation_at_fermi_level_percent": -70, "list_of_orders": [{"order": "parallel spins", "energy_meV_per_magnetic_atom": 0}, {"order": "spins opposed in none of the Co–Ni pairs at 2.41 Å, none of the Ni–Ni pairs at 2.44 Å, none at 3.11 Å and all of the Co–Ni pairs at 3.45 Å", "energy_meV_per_magnetic_atom": 56}, {"order": "spins opposed in none of the Co–Ni pairs at 2.41 Å, none of the Ni–Ni pairs at 2.44 Å, all at 3.11 Å and all of the Co–Ni pairs at 3.45 Å", "energy_meV_per_magnetic_atom": 60}, {"order": "spins opposed in all of the Co–Ni pairs at 2.41 Å, none of the Ni–Ni pairs at 2.44 Å, none at 3.11 Å and none of the Co–Ni pairs at 3.45 Å (0.6 μB on Ni)", "energy_meV_per_magnetic_atom": 152}]}, "structure": {"cell": {"a": 4.737, "b": 5.207, "c": 5.206, "alpha": 63.26, "beta": 84.92, "gamma": 66.66}, "sites": [["Co", "2i", 0.2195, 0.0024, 0.3602], ["Ni", "2i", 0.2211, 0.5037, 0.8605], ["Pd", "2i", 0.2715, 0.9796, 0.8642], ["Pd", "2i", 0.2718, 0.4779, 0.3628]], "relaxed_in": "r²SCAN", "starting_structure": "a calculated one from the Alexandria database"}, "ground_state": {"method": "r²SCAN", "program": "dft", "energy_above_hull_meV_per_atom": 49}, "notes_on_the_results": {"notes": ["By their coarse meshes of k-points, the list's energies can be several meV off.", "The polarisation is averaged over about 0.1 eV, and is negative since it favours the minority spin.", "This is the lowest state found from 31 collinear starts. The list's distances and energies, per Co or Ni atom, are from rougher runs with fewer k-points, on the structure relaxed from parallel spins. With the two compared states relaxed and with the full k-points, the best other state lies 54 meV per Co or Ni atom higher. The list leaves out further states, from +68 up."]}}